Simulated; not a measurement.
{"formula": "Ta3Ru4Ge", "space_group": "Pmmm", "property": "Bader charges", "method": {"name": "r²SCAN, with Bader's analysis of the density", "program": "our DFT code", "known_error": "In our tests on over 100 crystals, our DFT code's and VASP's mean charges of an element differed by 0.01 e in the median, and by about 0.3 e at most, in perchlorates, where our DFT code's match a calculation with all the electrons."}, "notes": ["Sites are numbered by element in the order of the structure's list, and are given only where an element's atoms differ by 0.05 e or more.", "A Bader charge is not an oxidation state: in a salt it's usually smaller, and in an alloy it also counts how the atoms share the space.", "Our own script averages the atoms' charges, and gives any maximum of the density on a bond between two like atoms of a non-metal or metalloid to those atoms.", "Electrons between the atoms, as in an electride, count as an atom's unless the density has a maximum there.", "The values leave out spin–orbit coupling."], "structure": {"cell": {"a": 3.351, "b": 4.26, "c": 8.525}, "sites": [["Ta", "1a", 0, 0, 0], ["Ta", "2r", 0, 0.5, 0.2538], ["Ru", "1f", 0.5, 0.5, 0], ["Ru", "1h", 0.5, 0.5, 0.5], ["Ru", "2s", 0.5, 0, 0.2551], ["Ge", "1c", 0, 0, 0.5]], "relaxed_in": "r²SCAN", "starting_structure": "a calculated one from the Alexandria database"}, "values": {"mean_charges_e": {"Ta": 1.28, "Ru": -0.96, "Ge": 0.0}, "charges_of_unlike_sites_e": {"Ta1": 1.21, "Ta2": 1.31, "Ru1": -1.15, "Ru2": -0.76, "Ru3": -0.96}, "mean_basin_volumes_Å3": {"Ta": 13.1, "Ru": 17.1, "Ge": 14.0}}, "ground_state": {"method": "r²SCAN", "program": "our DFT code", "energy_above_hull_meV_per_atom": 85, "magnetic_order": "none"}, "run_times": {"this_property": ["Our DFT code, r²SCAN single point with Bader charges (8 atoms, 704 k-points): 38 s on 4 vCPUs (AMD EPYC)."]}}